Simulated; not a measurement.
{"material": "amorphous SiO₂/largely crystalline HfO₂ with an oxide layer of 50% Gd and 50% Zr", "family": "dipole layers between amorphous silica and largely crystalline hafnia", "design": {"dopant": "Gd", "codopant": "Zr", "share": 50}, "added_cations_1e14_per_cm2": {"Gd": 3.63, "Zr": 3.63}, "method": "Learned potentials made this structure. NEP89 quenched the two films, and PET-MAD relaxed them, and then, with every mass set to 25 u, melted the middle of the stack at 5000 K, held it at 3200 K for 4.5 ps, cooled it to 1400 K in 9 ps and then to 100 K, and relaxed it. r²SCAN in VASP at 420 eV (PAW, Γ point, dipole correction) then relaxed it for up to 12 steps, towards 0.12 eV/Å. Atoms tagged 0 stayed where the potentials put them, and those tagged 2 moved as one body. A threshold shift is the vacuum step of a blank, which is the same stack with a layer of HfO₂, less this stack's. The learned potential is poor for open 4f shells, so it melted Y in place of Gd, and only the DFT relaxation tells the two apart. There Gd is trivalent, with its 4f electrons held in the core, so their levels are left out of the gap. Our DFT code has no PAW file of Eu, Gd or Yb with 4f in the core, so VASP calculated these cells. The undoped ones are our DFT code's.", "check_against_measurements": "This method missed its check: for six elements, differences between mean shifts were 0.32 V off, where 0.25 was allowed and predicting no change gives 0.44. That supports a large change's direction, and not its size. The other quantities are unchecked. Measured with Gd alone, in other stacks: about −0.35 V from a cap of unknown dose, though +0.11 V without the gate's silicon overlayer (Caraveo-Frescas et al., Applied Physics Letters, 2012). No measured shift was compared for Zr.", "limits": "There is no silicon channel, gate metal or fixed charge, and the layer was put at the interface by hand. The potentials have no explicit long-range electrostatics. PET-MAD's energies favour large dipoles more than r²SCAN's do, so it probably exaggerates differences between layers. The slab's free faces can set its gap. The melt's height is fixed by an assumed volume for each oxide, which the added thickness mostly repeats.", "note": "This is one small glass. Its step scatters from glass to glass by 0.6 to 1.2 V, depending on the layer, so only the mean of many is a prediction. A state's shares are of its weight inside VASP's PAW spheres, and another division would give other shares.", "zero_of_the_shifts": "The blank only adds HfO₂ to HfO₂, which should shift nothing, yet its vacuum step lies 0.26 ± 0.05 V from that of the stack with no layer, for an unknown cause. So the zero of these shifts is unsure by about that much, and those from the blank were mostly more negative than the measured ones. This layer's mean shift is negative from the blank and positive from the stack with no layer, so the calculation doesn't show which way it moves a threshold.", "threshold_shift_of_all_cells_V": {"mean": -0.202, "standard_error": 0.063, "cells": 128, "mean_from_the_stack_with_no_layer": 0.063}, "r2SCAN": {"vacuum_step_hafnia_less_silica_eV": -0.648, "slab_gap_eV": 4.292, "highest_filled_state_shares": {"O": 0.91, "Si": 0.0, "Hf": 0.03, "Gd": 0.01, "Zr": 0.05}, "lowest_empty_state_shares": {"O": 0.15, "Si": 0.0, "Hf": 0.84, "Gd": 0.01, "Zr": 0.01}, "threshold_shift_V": -0.148, "largest_force_left_eV_per_angstrom": 0.231, "dopants": {"Gd": {"effective_coordination_number": 4.91, "oxygen_bond_angstrom": 2.258, "share_of_its_oxygens_on_Si": 0.19, "share_of_its_oxygens_on_Hf": 0.62}, "Zr": {"effective_coordination_number": 5.51, "oxygen_bond_angstrom": 2.103, "share_of_its_oxygens_on_Si": 0.11, "share_of_its_oxygens_on_Hf": 0.68}}, "Si_O_Si_bridges": 46, "oxygens_on_one_Si": 4, "O_O_bonds": 0}, "structure_from_the_learned_potentials": {"cell_angstrom": [10.5, 10.5, 29.0], "elements": "O Si O O Si O O O Si O O O Si Si O O Si O O Si Si Si O O O O O O O Si Si O O Si O Si Si O Si O O O O O O O Si O O Si O Si O Si O Si O O O Si O O O Si O O Si Si O O O O O O Hf O O Hf O Hf O Hf O O Hf O O O O O O Hf O O Hf Hf O O Hf O Hf O O O O O O Hf Hf Hf O Hf O Hf Hf O Hf O O O O Hf O O O Hf Hf O O Hf O O O Hf O O Hf O O O Hf O O O Gd Gd O O Zr O O O Zr O Zr O Gd O O O Gd Zr O O O O", "tags": "1110100111100111100000000110110111001101000010001111101001101001000010112221222212112121221121211111221121111122211211221122122112221211122212211111111111111111111111", "positions_angstrom": [[0.196, 8.012, 12.634], [9.413, 7.896, 13.63], [5.986, 6.193, 8.962], [5.727, 4.44, 7.223], [4.158, 7.97, 11.737], [9.86, 3.636, 5.823], [4.069, 10.345, 7.562], [7.538, 7.865, 10.366], [0.854, 1.604, 11.764], [6.945, 3.953, 9.652], [5.319, 7.47, 12.7], [3.89, 1.062, 5.22], [5.192, 7.603, 6.008], [6.166, 1.152, 10.828], [0.871, 4.702, 9.692], [3.212, 5.748, 8.992], [1.62, 6.021, 9.135], [2.062, 2.992, 5.572], [9.553, 6.292, 5.981], [6.739, 4.906, 8.381], [4.602, 10.347, 6.017], [10.162, 10.208, 6.449], [0.714, 2.523, 7.76], [4.682, 3.587, 5.135], [3.867, 2.398, 7.478], [5.708, 4.362, 14.49], [2.225, 0.873, 12.192], [0.279, 1.008, 5.652], [8.899, 2.296, 9.068], [8.483, 8.627, 9.244], [3.622, 2.554, 5.858], [1.249, 7.231, 10.182], [4.867, 1.483, 11.769], [7.849, 9.112, 11.401], [6.201, 0.14, 6.184], [4.479, 6.776, 8.851], [1.23, 7.082, 11.813], [0.493, 1.307, 10.207], [4.22, 1.172, 8.504], [3.254, 0.918, 9.786], [7.399, 4.626, 5.247], [4.439, 8.884, 5.31], [8.222, 4.952, 7.694], [5.248, 6.187, 5.213], [5.704, 1.283, 9.26], [1.017, 6.368, 7.689], [5.783, 4.693, 5.631], [9.318, 7.638, 8.317], [0.619, 5.621, 12.152], [0.336, 4.374, 11.188], [3.94, 9.576, 11.756], [3.546, 0.564, 11.367], [9.863, 8.798, 14.904], [8.778, 4.847, 6.148], [6.673, 10.206, 11.326], [7.301, 9.563, 6.687], [8.658, 9.953, 5.908], [1.189, 3.182, 11.795], [2.748, 7.304, 12.279], [10.303, 7.266, 7.073], [7.365, 2.161, 11.315], [10.142, 0.188, 8.003], [4.367, 7.405, 7.378], [8.184, 3.128, 10.256], [7.586, 9.566, 8.29], [0.325, 8.695, 6.419], [10.347, 1.604, 8.771], [0.586, 2.57, 6.144], [9.25, 4.001, 11.088], [6.732, 8.081, 6.284], [9.119, 9.594, 10.435], [4.338, 7.741, 10.127], [8.734, 9.525, 21.85], [5.235, 6.802, 22.05], [1.736, 8.276, 23.435], [7.214, 8.163, 19.42], [3.477, 1.881, 23.859], [10.482, 0.44, 22.329], [5.228, 4.273, 21.853], [10.482, 5.689, 22.336], [5.252, 5.086, 18.251], [5.237, 8.276, 23.44], [3.509, 5.372, 20.171], [5.16, 2.578, 18.346], [6.983, 0.438, 22.336], [3.539, 8.081, 19.943], [6.981, 1.878, 23.864], [0.233, 6.33, 16.441], [10.485, 9.572, 23.802], [1.733, 6.802, 22.047], [8.77, 5.557, 18.265], [8.655, 4.065, 19.775], [1.732, 1.552, 22.043], [3.379, 2.785, 20.009], [8.729, 3.025, 23.44], [1.874, 9.195, 19.713], [1.671, 2.425, 18.177], [5.231, 0.05, 18.193], [6.842, 1.482, 18.561], [10.33, 3.262, 16.692], [1.729, 3.024, 23.436], [6.988, 9.572, 23.812], [8.467, 2.696, 18.24], [10.343, 2.864, 19.89], [3.484, 7.132, 23.859], [5.127, 7.63, 18.105], [6.922, 2.868, 20.13], [5.141, 3.894, 19.886], [10.21, 1.655, 18.113], [3.487, 6.424, 18.399], [10.481, 1.877, 23.86], [3.483, 5.689, 22.334], [8.734, 6.802, 22.048], [5.201, 3.964, 16.382], [1.611, 3.817, 19.852], [8.732, 1.555, 22.047], [0.089, 6.575, 18.488], [8.387, 0.174, 17.957], [3.487, 9.574, 23.811], [10.486, 7.13, 23.864], [9.611, 8.485, 17.696], [8.913, 9.349, 19.585], [5.24, 9.523, 21.854], [5.233, 1.551, 22.05], [6.935, 5.436, 20.145], [8.736, 8.276, 23.437], [6.982, 5.688, 22.338], [10.455, 5.365, 20.23], [6.502, 2.428, 16.253], [3.482, 0.438, 22.333], [6.972, 4.32, 23.814], [1.739, 9.523, 21.85], [10.471, 0.216, 19.855], [5.229, 3.026, 23.439], [7.006, 0.136, 20.172], [0.051, 8.097, 19.969], [5.302, 9.163, 19.624], [8.723, 4.275, 21.856], [6.986, 7.128, 23.865], [1.729, 4.273, 21.853], [6.81, 6.463, 18.302], [10.474, 4.32, 23.81], [3.478, 4.323, 23.811], [10.49, 0.539, 16.323], [0.894, 8.9, 16.493], [6.452, 6.749, 14.393], [3.461, 0.141, 20.172], [6.974, 8.478, 15.673], [8.343, 9.761, 16.015], [8.714, 6.511, 14.104], [1.863, 7.693, 18.1], [1.345, 3.126, 14.686], [1.928, 3.852, 16.417], [3.435, 5.37, 16.511], [10.17, 2.009, 14.758], [2.115, 10.241, 17.956], [6.924, 2.482, 14.144], [3.56, 2.673, 16.454], [10.265, 1.243, 12.872], [1.646, 5.101, 18.33], [9.069, 5.056, 15.915], [3.463, 1.338, 18.415], [8.167, 8.693, 12.907], [8.794, 3.443, 14.397], [6.91, 5.69, 16.404], [8.208, 0.791, 14.79]]}, "structure_after_r2SCAN": {"cell_angstrom": [10.5, 10.5, 29.0], "elements": "O Si O O Si O O O Si O O O Si Si O O Si O O Si Si Si O O O O O O O Si Si O O Si O Si Si O Si O O O O O O O Si O O Si O Si O Si O Si O O O Si O O O Si O O Si Si O O O O O O Hf O O Hf O Hf O Hf O O Hf O O O O O O Hf O O Hf Hf O O Hf O Hf O O O O O O Hf Hf Hf O Hf O Hf Hf O Hf O O O O Hf O O O Hf Hf O O Hf O O O Hf O O Hf O O O Hf O O O Gd Gd O O Zr O O O Zr O Zr O Gd O O O Gd Zr O O O O", "tags": "1110100111100111100000000110110111001101000010001111101001101001000010112221222212112121221121211111221121111122211211221122122112221211122212211111111111111111111111", "positions_angstrom": [[0.127, 8.093, 12.569], [9.373, 8.03, 13.608], [5.985, 6.195, 8.963], [5.727, 4.44, 7.223], [4.1, 8.052, 11.688], [9.86, 3.636, 5.823], [4.069, 10.345, 7.562], [7.54, 7.86, 10.364], [0.834, 1.662, 11.764], [6.94, 3.956, 9.651], [5.287, 7.598, 12.628], [3.89, 1.062, 5.22], [5.192, 7.603, 6.008], [6.153, 1.174, 10.803], [0.842, 4.744, 9.687], [3.211, 5.751, 9.008], [1.619, 6.044, 9.138], [2.062, 2.992, 5.572], [9.553, 6.292, 5.981], [6.739, 4.906, 8.381], [4.602, 10.347, 6.017], [10.162, 10.208, 6.449], [0.714, 2.523, 7.76], [4.682, 3.587, 5.135], [3.867, 2.398, 7.478], [5.622, 4.565, 14.416], [2.228, 0.98, 12.214], [0.279, 1.008, 5.652], [8.902, 2.306, 9.06], [8.484, 8.628, 9.242], [3.622, 2.554, 5.858], [1.237, 7.274, 10.158], [4.865, 1.54, 11.748], [7.799, 9.144, 11.373], [6.201, 0.14, 6.184], [4.479, 6.776, 8.851], [1.184, 7.155, 11.791], [0.495, 1.318, 10.208], [4.22, 1.172, 8.504], [3.238, 0.974, 9.776], [7.399, 4.626, 5.247], [4.439, 8.884, 5.31], [8.222, 4.952, 7.694], [5.248, 6.187, 5.213], [5.698, 1.315, 9.237], [1.017, 6.368, 7.689], [5.783, 4.693, 5.631], [9.318, 7.638, 8.317], [0.597, 5.686, 12.134], [0.31, 4.428, 11.184], [3.877, 9.649, 11.713], [3.521, 0.648, 11.358], [9.811, 8.98, 14.833], [8.778, 4.847, 6.148], [6.603, 10.204, 11.249], [7.301, 9.563, 6.687], [8.658, 9.953, 5.908], [1.176, 3.236, 11.76], [2.698, 7.405, 12.273], [10.303, 7.266, 7.073], [7.373, 2.149, 11.286], [10.142, 0.188, 8.003], [4.367, 7.405, 7.378], [8.186, 3.134, 10.249], [7.586, 9.566, 8.29], [0.325, 8.695, 6.419], [10.347, 1.604, 8.771], [0.586, 2.57, 6.144], [9.228, 4.04, 11.073], [6.732, 8.081, 6.284], [9.086, 9.625, 10.424], [4.306, 7.781, 10.092], [8.623, 9.857, 21.708], [5.123, 7.134, 21.908], [1.624, 8.608, 23.293], [7.136, 8.52, 19.24], [3.365, 2.212, 23.717], [10.37, 0.772, 22.187], [5.116, 4.604, 21.711], [10.37, 6.02, 22.194], [5.116, 5.434, 18.157], [5.126, 8.607, 23.298], [3.404, 5.708, 20.066], [5.06, 2.925, 18.238], [6.871, 0.77, 22.194], [3.437, 8.41, 19.809], [6.869, 2.21, 23.722], [0.162, 6.439, 16.347], [10.373, 9.903, 23.66], [1.621, 7.133, 21.906], [8.65, 5.918, 18.163], [8.531, 4.406, 19.648], [1.62, 1.884, 21.901], [3.273, 3.131, 19.886], [8.617, 3.356, 23.298], [1.784, 9.508, 19.601], [1.542, 2.729, 18.095], [5.136, 0.389, 18.066], [6.739, 1.825, 18.417], [10.244, 3.471, 16.572], [1.618, 3.356, 23.295], [6.876, 9.903, 23.671], [8.358, 3.055, 18.094], [10.205, 3.2, 19.758], [3.373, 7.464, 23.717], [5.01, 7.961, 18.008], [6.823, 3.215, 19.981], [5.032, 4.229, 19.763], [10.086, 1.965, 18.044], [3.387, 6.737, 18.302], [10.37, 2.209, 23.718], [3.371, 6.02, 22.192], [8.622, 7.134, 21.906], [5.093, 4.266, 16.316], [1.493, 4.129, 19.734], [8.62, 1.887, 21.905], [0.002, 6.876, 18.337], [8.316, 0.492, 17.888], [3.375, 9.906, 23.669], [10.374, 7.461, 23.722], [9.608, 8.808, 17.556], [8.839, 9.652, 19.492], [5.128, 9.854, 21.712], [5.121, 1.883, 21.908], [6.817, 5.791, 20.011], [8.624, 8.607, 23.295], [6.87, 6.019, 22.196], [10.356, 5.689, 20.089], [6.385, 2.675, 16.218], [3.37, 0.77, 22.191], [6.861, 4.652, 23.672], [1.627, 9.855, 21.708], [10.374, 0.54, 19.752], [5.117, 3.358, 23.297], [6.868, 0.474, 20.047], [-0.048, 8.416, 19.846], [5.207, 9.515, 19.494], [8.612, 4.606, 21.714], [6.875, 7.46, 23.723], [1.618, 4.605, 21.712], [6.684, 6.809, 18.162], [10.363, 4.652, 23.668], [3.366, 4.655, 23.669], [10.416, 0.794, 16.262], [0.962, 9.272, 16.342], [6.413, 6.884, 14.325], [3.359, 0.465, 20.057], [7.004, 8.529, 15.792], [8.329, 9.92, 16.026], [8.68, 6.635, 14.043], [1.758, 7.995, 17.991], [1.24, 3.35, 14.579], [1.808, 4.16, 16.288], [3.358, 5.656, 16.38], [10.069, 2.215, 14.7], [2.062, 10.558, 17.857], [6.771, 2.606, 14.102], [3.441, 2.969, 16.372], [10.236, 1.321, 12.86], [1.582, 5.412, 18.229], [8.927, 5.197, 15.884], [3.359, 1.691, 18.305], [8.096, 8.799, 12.896], [8.664, 3.593, 14.292], [6.746, 5.834, 16.351], [8.115, 0.951, 14.794]]}, "run_times": ["melt and quench of 2 cells with the learned potential PET-MAD, 64 runs (166 atoms): 2,068 to 4,930 s each on 4 vCPUs (AMD EPYC, Intel Xeon).", "r²SCAN relaxation in VASP, 128 runs (166 atoms): 1,004 to 11,550 s each on 16 vCPUs (AMD EPYC, Intel Xeon).", "HSE06 single point in VASP, 4 runs (166 atoms): 1,607 to 2,056 s each on 16 vCPUs (AMD EPYC, Intel Xeon)."]}